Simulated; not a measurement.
{"material": "amorphous Ca₀.₈Hf₀.₂O₁.₂ on SiGe₃", "family": "amorphous insulators on silicon, germanium and other cubic channels", "design": {"channel": "SiGe3", "host": "Ca", "guest": "Hf", "share": 0.2, "nitrogen": 0}, "what": "one cell of amorphous Ca₀.₈Hf₀.₂O₁.₂", "formula": "Ca40Hf10O60", "method": "Quenched from the melt with the learned potential PET-MAD, which also gave the vibrations, and relaxed with its cell in r²SCAN (our DFT code). The gap with vibrations is from one snapshot, so its difference from the gap at rest is noisy. A gap is at Γ. It passes over one filled level for every 20 anions, and up to as many empty ones that are spread over fewer than ten atoms. Our DFT code is version 0.2.0, and VASP is version 6.6.1, in our patched build r10. PET-MAD gives forces in two ways, as the gradient of its energy and by a quicker direct prediction, which needn't agree with it. This cell was quenched with the gradient, and the glasses in the method's own check against measurements with the direct forces. The optical permittivity is from r²SCAN in VASP.", "check_against_measurements": {"summary": "This method failed its check, against internal photoemission from one group on 12 channels and photoemission from seven groups on silicon. Between channels, a change in the insulator's conduction edge over the channel's valence edge was 0.68 eV off (root mean square), where 0.5 was allowed and predicting no change gives 0.70. A change of insulator was 0.69 eV off for electrons, against 0.64, and 0.87 for holes, against 0.92. Without silica, both were about twice as far off as predicting no change. Against internal photoemission, the conduction edges of insulators other than silica lay 0.5 eV too low on silicon, on average, and 0.5 eV too high on germanium. Barriers for holes were 0.7 eV too high on average, and Al₂O₃'s and HfO₂'s on silicon 0.9 to 2.3 eV too high. Nine of the alloy channels weren't compared, SiGe among them. The channel's gap, which the barrier for electrons subtracts, is unchecked, as are the density, the permittivity and the bonds.", "properties": {}}, "caveats": ["By our own rule, a cell is partly crystallised if its cations' strongest Bragg peak is over half a perfect crystal's. Glassy ones have 0.15 to 0.4 of it, and some lie between.", "The hybrid's gaps of these glasses can miss those of real films by about 2 eV either way. Silica's is 9.9 eV against a measured 8.9 (Afanas'ev and Stesmans, 2000)."], "quench_ps": 13.8, "partly_crystallised": false, "density_g_cm3": 4.198, "optical_permittivity_zz": 3.321, "gap_ev": {"r2scan": 3.371, "hse06": 4.344, "dielectric_dependent_pbe0": 5.512, "dielectric_dependent_pbe0_with_vibrations": 5.214}, "cations": {"Ca": {"anions_around": 5.325, "median_bond_angstrom": 2.328}, "Hf": {"anions_around": 5.5, "median_bond_angstrom": 2.06}}, "largest_force_left_ev_angstrom": 0.023, "structure_from_learned_potential": {"lattice_angstrom": [[12.007, 0.0, 0.0], [0.0, 12.007, 0.0], [0.0, 0.0, 12.007]], "sites_fractional": [["O", 0.3772, 0.5622, 0.6535], ["Ca", 0.2245, 0.8663, 0.9466], ["O", 0.5132, 0.5063, 0.0665], ["O", 0.8531, 0.4494, 0.4483], ["O", 0.7318, 0.7264, 0.6106], ["Ca", 0.4781, 0.9121, 0.468], ["Ca", 0.4914, 0.3984, 0.6709], ["Ca", 0.6675, 0.9638, 0.9066], ["Ca", 0.7861, 0.8719, 0.5047], ["O", 0.3754, 0.9707, 0.307], ["Ca", 0.7237, 0.0978, 0.3689], ["O", 0.005, 0.1841, 0.0897], ["O", 0.1524, 0.1377, 0.2651], ["O", 0.8119, 0.8333, 0.8857], ["O", 0.3467, 0.6654, 0.3646], ["Hf", 0.3636, 0.6779, 0.7776], ["Ca", 0.4749, 0.3301, 0.4196], ["O", 0.823, 0.3451, 0.6664], ["Hf", 0.724, 0.3517, 0.5343], ["O", 0.5883, 0.2632, 0.5715], ["Ca", 0.2891, 0.1717, 0.6558], ["Ca", 0.2589, 0.5076, 0.3399], ["Ca", 0.9432, 0.8142, 0.2667], ["O", 0.2799, 0.7692, 0.0962], ["O", 0.2299, 0.0303, 0.0599], ["O", 0.9172, 0.3467, 0.9396], ["Hf", 0.6018, 0.4738, 0.9309], ["Ca", 0.813, 0.2211, 0.8075], ["O", 0.9691, 0.632, 0.7013], ["O", 0.5597, 0.735, 0.4393], ["Ca", 0.3233, 0.136, 0.9307], ["Ca", 0.1742, 0.2621, 0.438], ["O", 0.3443, 0.3238, 0.555], ["O", 0.5071, 0.7433, 0.1807], ["O", 0.0969, 0.9164, 0.2533], ["Ca", 0.0686, 0.2912, 0.8166], ["O", 0.2599, 0.2689, 0.8211], ["Ca", 0.5607, 0.6634, 0.6075], ["O", 0.4977, 0.0471, 0.8574], ["O", 0.8635, 0.7205, 0.1154], ["Ca", 0.3346, 0.1357, 0.221], ["O", 0.2571, 0.6294, 0.9027], ["O", 0.7936, 0.9228, 0.2985], ["O", 0.2632, 0.9955, 0.7944], ["Ca", 0.9037, 0.9676, 0.7717], ["Ca", 0.1434, 0.9317, 0.6506], ["Ca", 0.7485, 0.6146, 0.45], ["Ca", 0.7954, 0.0181, 0.1332], ["O", 0.3092, 0.3078, 0.3028], ["O", 0.4878, 0.5848, 0.85], ["O", 0.6294, 0.9379, 0.0898], ["Ca", 0.0218, 0.7413, 0.5506], ["O", 0.4246, 0.0291, 0.6195], ["Ca", 0.9671, 0.454, 0.6153], ["Ca", 0.6958, 0.7815, 0.1882], ["O", 0.0348, 0.3488, 0.3356], ["O", 0.2048, 0.726, 0.7103], ["Hf", 0.8492, 0.2661, 0.0662], ["Hf", 0.9352, 0.7975, 0.9854], ["O", 0.9754, 0.138, 0.7683], ["O", 0.1402, 0.5511, 0.4961], ["Hf", 0.4121, 0.9417, 0.7603], ["Hf", 0.0875, 0.0418, 0.1421], ["Ca", 0.6041, 0.0949, 0.6415], ["Ca", 0.2848, 0.4355, 0.8991], ["O", 0.9565, 0.9156, 0.6023], ["O", 0.1303, 0.6178, 0.2511], ["O", 0.9084, 0.706, 0.4131], ["O", 0.8427, 0.2109, 0.4648], ["O", 0.6907, 0.3591, 0.0351], ["Ca", 0.446, 0.9094, 0.14], ["O", 0.641, 0.9935, 0.4933], ["Ca", 0.2218, 0.4441, 0.6287], ["Ca", 0.0019, 0.5471, 0.3584], ["O", 0.6284, 0.4888, 0.5601], ["O", 0.1613, 0.0953, 0.5422], ["Ca", 0.1945, 0.9927, 0.3939], ["O", 0.1269, 0.4807, 0.7913], ["O", 0.7345, 0.5646, 0.9017], ["O", 0.0868, 0.3129, 0.6108], ["Hf", 0.0932, 0.6441, 0.8105], ["Ca", 0.9811, 0.1562, 0.5864], ["O", 0.6729, 0.6105, 0.278], ["O", 0.7379, 0.0536, 0.7593], ["Ca", 0.3973, 0.3829, 0.1488], ["O", 0.4719, 0.4778, 0.302], ["Ca", 0.8689, 0.5245, 0.0224], ["O", 0.2326, 0.4331, 0.0777], ["O", 0.8204, 0.1853, 0.2256], ["O", 0.1802, 0.8358, 0.4879], ["O", 0.4249, 0.2095, 0.0749], ["O", 0.4031, 0.8146, 0.8831], ["Ca", 0.6566, 0.4411, 0.2103], ["Ca", 0.2294, 0.7786, 0.2741], ["Ca", 0.2807, 0.6927, 0.5349], ["Ca", 0.7997, 0.678, 0.7684], ["O", 0.0572, 0.8242, 0.8649], ["Ca", 0.1197, 0.311, 0.1749], ["O", 0.7629, 0.1423, 0.989], ["Hf", 0.8696, 0.3138, 0.3316], ["O", 0.4285, 0.7948, 0.6624], ["O", 0.009, 0.6361, 0.9614], ["Hf", 0.5069, 0.6441, 0.3123], ["Ca", 0.5813, 0.2076, 0.9737], ["Ca", 0.1645, 0.6101, 0.0749], ["O", 0.963, 0.9379, 0.0715], ["O", 0.6835, 0.3255, 0.3595], ["Ca", 0.4275, 0.6732, 0.0252], ["O", 0.8619, 0.4042, 0.1805], ["O", 0.5496, 0.3434, 0.8419]]}, "structure_after_r2scan": {"lattice_angstrom": [[11.888, 0.199, 0.021], [0.199, 11.895, -0.007], [0.021, -0.007, 12.167]], "sites_fractional": [["O", 0.38, 0.5595, 0.6576], ["Ca", 0.2214, 0.8692, 0.9471], ["O", 0.4689, 0.4917, 0.0243], ["O", 0.8489, 0.4525, 0.4337], ["O", 0.7228, 0.7349, 0.6158], ["Ca", 0.4823, 0.9127, 0.4761], ["Ca", 0.4974, 0.3911, 0.6683], ["Ca", 0.67, 0.9716, 0.9108], ["Ca", 0.801, 0.8735, 0.5163], ["O", 0.3843, 0.9735, 0.3107], ["Ca", 0.7289, 0.1012, 0.3749], ["O", 0.006, 0.1817, 0.0857], ["O", 0.1555, 0.1406, 0.2613], ["O", 0.8119, 0.8352, 0.8946], ["O", 0.3308, 0.6259, 0.34], ["Hf", 0.3583, 0.6813, 0.776], ["Ca", 0.4734, 0.3288, 0.419], ["O", 0.8414, 0.3371, 0.6522], ["Hf", 0.7312, 0.3508, 0.5305], ["O", 0.6005, 0.2589, 0.5675], ["Ca", 0.2837, 0.172, 0.6616], ["Ca", 0.1857, 0.5084, 0.3412], ["Ca", 0.9489, 0.8251, 0.2712], ["O", 0.2755, 0.771, 0.0991], ["O", 0.2357, 0.0266, 0.0633], ["O", 0.9128, 0.3408, 0.9351], ["Hf", 0.6, 0.4787, 0.9199], ["Ca", 0.8106, 0.2259, 0.803], ["O", 0.9691, 0.6307, 0.6977], ["O", 0.5182, 0.7123, 0.4536], ["Ca", 0.3215, 0.136, 0.9344], ["Ca", 0.1838, 0.2603, 0.441], ["O", 0.3518, 0.3177, 0.561], ["O", 0.5047, 0.7332, 0.1838], ["O", 0.1009, 0.922, 0.2599], ["Ca", 0.0679, 0.2987, 0.8141], ["O", 0.2652, 0.2742, 0.8263], ["Ca", 0.5594, 0.6574, 0.6291], ["O", 0.4973, 0.0525, 0.8594], ["O", 0.8641, 0.7139, 0.1292], ["Ca", 0.3399, 0.1391, 0.2207], ["O", 0.2574, 0.6355, 0.9051], ["O", 0.7903, 0.9296, 0.2965], ["O", 0.2619, 0.9989, 0.7944], ["Ca", 0.9175, 0.9662, 0.779], ["Ca", 0.1571, 0.9204, 0.6395], ["Ca", 0.7387, 0.6208, 0.4644], ["Ca", 0.7901, 0.019, 0.1359], ["O", 0.3168, 0.3048, 0.3103], ["O", 0.5043, 0.5992, 0.8311], ["O", 0.625, 0.9361, 0.0921], ["Ca", 0.0376, 0.7239, 0.5386], ["O", 0.4277, 0.0299, 0.6245], ["Ca", 0.9788, 0.4581, 0.5864], ["Ca", 0.6927, 0.7845, 0.1975], ["O", 0.046, 0.3583, 0.3378], ["O", 0.2002, 0.7247, 0.7051], ["Hf", 0.8478, 0.2635, 0.0643], ["Hf", 0.932, 0.7927, 0.9948], ["O", 0.9805, 0.1396, 0.7726], ["O", 0.1429, 0.5539, 0.512], ["Hf", 0.4139, 0.944, 0.7648], ["Hf", 0.0915, 0.0409, 0.1445], ["Ca", 0.6072, 0.092, 0.6448], ["Ca", 0.2865, 0.4372, 0.9174], ["O", 0.9696, 0.9066, 0.6097], ["O", 0.0861, 0.6439, 0.2489], ["O", 0.8932, 0.717, 0.4163], ["O", 0.8665, 0.2039, 0.4566], ["O", 0.6898, 0.3725, 0.0392], ["Ca", 0.4402, 0.9057, 0.1433], ["O", 0.6473, 0.9917, 0.4963], ["Ca", 0.2297, 0.4431, 0.6396], ["Ca", 0.913, 0.5791, 0.2813], ["O", 0.6345, 0.4876, 0.5657], ["O", 0.1672, 0.091, 0.5407], ["Ca", 0.2039, 0.9934, 0.3922], ["O", 0.1331, 0.4827, 0.8002], ["O", 0.7334, 0.5707, 0.8986], ["O", 0.0991, 0.3117, 0.6138], ["Hf", 0.09, 0.6452, 0.8088], ["Ca", 0.9887, 0.1588, 0.5936], ["O", 0.6806, 0.6124, 0.2884], ["O", 0.7449, 0.0526, 0.7608], ["Ca", 0.3887, 0.3924, 0.1587], ["O", 0.5009, 0.4638, 0.2894], ["Ca", 0.8676, 0.5136, 0.0068], ["O", 0.2156, 0.4412, 0.0924], ["O", 0.8233, 0.1885, 0.2216], ["O", 0.1979, 0.826, 0.4751], ["O", 0.417, 0.2197, 0.0728], ["O", 0.4005, 0.8172, 0.8843], ["Ca", 0.6707, 0.4349, 0.2199], ["Ca", 0.2255, 0.7731, 0.2768], ["Ca", 0.3061, 0.6793, 0.5213], ["Ca", 0.801, 0.6854, 0.7696], ["O", 0.0537, 0.8213, 0.8765], ["Ca", 0.1124, 0.3105, 0.1714], ["O", 0.7571, 0.1447, 0.9905], ["Hf", 0.8826, 0.3098, 0.332], ["O", 0.4228, 0.7978, 0.6659], ["O", 0.0024, 0.6317, 0.9591], ["Hf", 0.4998, 0.6307, 0.3125], ["Ca", 0.5758, 0.2188, 0.9744], ["Ca", 0.1563, 0.6197, 0.078], ["O", 0.9639, 0.9321, 0.0823], ["O", 0.6938, 0.3143, 0.3625], ["Ca", 0.424, 0.6777, 0.0204], ["O", 0.8748, 0.407, 0.1778], ["O", 0.5797, 0.3431, 0.8302]]}, "run_times": ["r²SCAN and HSE06 on the channel's crystal in our DFT code (8 atoms): 227 s on 16 vCPUs (AMD EPYC).", "melt and quench of the insulator on the channel with PET-MAD, 10 runs (236 atoms): 836 to 1,448 s each on 16 vCPUs (AMD EPYC, Intel Xeon).", "r²SCAN relaxation of the stack in our DFT code, 10 runs (236 atoms): 307 to 1,165 s each on 16 vCPUs (AMD EPYC, Intel Xeon).", "melt, quench and vibrations of the glass with PET-MAD, on its energy's gradient, 6 runs (110 atoms): 3,279 to 3,488 s each on 4 vCPUs (AMD EPYC).", "r²SCAN relaxation of the glass in our DFT code, 6 runs (110 atoms): 111 to 725 s each on 16 vCPUs (AMD EPYC).", "levels of the glass in our DFT code, once with HSE06 and twice with dielectric-dependent PBE0, 6 runs (110 atoms): 353 to 1,319 s each on 16 vCPUs (AMD EPYC, Intel Xeon)."]}